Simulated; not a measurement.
{"formula": "Cs2Rb3AuP2", "space_group": "P6_3/mmc", "property": "orbital make-up of the electronic states", "method": {"name": "r²SCAN+rVV10, with Löwdin's projections of the states", "program": "our DFT code", "known_error": "In our tests on 61 crystals, our DFT code and VASP agreed within 0.05 eV on a centre and 1 point on a share nine times in ten, but another choice of orbitals often changes a share by 10 to 60% of itself, and typically moves a centre by 0.1 eV, or by 0.3 for an early metal's d and 0.7 for a metal's p."}, "notes": ["Our DFT code projects the states on free atoms' orbitals, made orthogonal by Löwdin's method, and our own script averages over energy, so counts and shares are approximate.", "A shell's centre is the mean energy of the middle 80% of its filled states, over all its element's atoms, and its marks are the means around their 10% and 90% points. Its count includes its share of the bonds, so a formally empty shell has one too.", "Energies are from the valence-band top, and states are counted down to −12 eV, or −17 for Cs 5p, Rb 4p and P 3p. A shell may have gaps between its marks, so its centre is a mean and needn't be a level. Weight in a distant band can pull a mark far out, and the centre too.", "The shares of the highest filled and the lowest empty state are means over any states that are degenerate with them. Those within 0.3 eV can differ, since a flatter band nearby can outweigh that state.", "The empty d shell of Cs isn't projected on, so the other atoms' shares take in part of that weight.", "These states are calculated without spin–orbit coupling, which would split Au 5d, Cs 5p and Rb 4p."], "caution": "Some of these results are doubtful; see the notes after them.", "structure": {"cell": {"a": 5.886, "c": 19.767}, "sites": [["Cs", "4f", "1/3", "2/3", 0.049], ["Rb", "2c", "1/3", "2/3", 0.25], ["Rb", "4e", 0, 0, 0.1527], ["Au", "2d", "1/3", "2/3", 0.75], ["P", "4f", "1/3", "2/3", 0.6292]], "relaxed_in": "r²SCAN+rVV10", "starting_structure": "a calculated one, made by putting other elements into a structure from the Materials Project or the Crystallography Open Database and relaxing it with the learned potential PET-OMat"}, "values": {"filled_shells": {"Cs 5p": {"electrons_per_atom": 5.9, "centre_eV": -10.17, "lower_mark_eV": -10.6, "upper_mark_eV": -9.7}, "Rb 4p": {"electrons_per_atom": 6.0, "centre_eV": -12.73, "lower_mark_eV": -13.1, "upper_mark_eV": -12.5}, "Au 5d": {"electrons_per_atom": 9.7, "centre_eV": -4.19, "lower_mark_eV": -4.6, "upper_mark_eV": -3.4}, "P 3p": {"electrons_per_atom": 4.6, "centre_eV": -1.2, "lower_mark_eV": -3.8, "upper_mark_eV": -0.2}}, "shares_within_0.3_eV_of_the_valence_band_top_percent": {"P 3p": 79, "Au 5d": 9, "the rest": 12}, "shares_within_0.3_eV_of_the_conduction_band_bottom_percent": {"P 3p": 6, "Au 5d": 2, "the rest": 92}, "shares_of_the_highest_filled_state_percent": {"P 3p": 85, "Au 5d": 9, "the rest": 6}, "shares_of_the_lowest_empty_state_percent": {"Au 5d": 3, "the rest": 97}}, "ground_state": {"method": "r²SCAN+rVV10", "program": "our DFT code", "energy_above_hull_meV_per_atom": 1, "magnetic_order": "none"}, "notes_on_the_results": {"notes": ["The highest energy at which Cs 5p holds most of the states is −9.75 eV, with no empty range between that and the next filled states. The highest energy at which Rb 4p holds most of the states is −12.40 eV, and the next band begins 1.70 eV above that.", "The rest of the states lies in shells that aren't named, such as most elements' outer s, or in no orbital, as between the atoms. At the conduction-band bottom it is so large that the named shells are a poor description. Most metals' empty p shells aren't projected on, so their neighbours' counts and shares take in part of that weight.", "The remaining notes are on the crystal's structure and ground state.", "In r²SCAN+rVV10, a gap as narrow as this crystal's is often half the real one, or less."]}, "run_times": {"this_property": ["Our DFT code, r²SCAN+rVV10 single point with density of states (16 atoms, 108 k-points, 363-point k-mesh for the density of states): 36 s on 16 vCPUs (Intel Xeon)."]}}